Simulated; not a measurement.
{"formula": "MgAuIn2", "space_group": "Cmcm", "property": "optical response and colour of a metal", "method": {"name": "r²SCAN", "program": "dft", "known_error": "In our tests on 21 metals, its reflectance near 633 nm missed the measured one by 4 percentage points in the median, but by 19 to 28 in copper, TiN and AuAl₂, and in an earlier test by 38 in VN."}, "notes": ["The spectrum is that of independent particles, without local fields or spin–orbit coupling. The free electrons' damping isn't calculated, but taken as 0.1 eV. The transitions between bands are smeared by 0.1 eV, and their lifetimes, which would smooth peaks and dips, are left out.", "A reflectance is a flat surface's at normal incidence, and the colour is that of its mirror reflection in daylight. They and ε are means over polarisations. The film is free-standing and has that mean ε, and the sunlight is AM1.5G. The sphere is far smaller than the wavelength, and a value for a range is a mean over photon energy.", "r²SCAN puts the filled d bands of Au too high, so any transitions from them begin too low, in a true metal by some tenths of an eV.", "The lowest plasmon is taken as the first energy at which ε₁ rises through zero with an ε₂ under 2, or under 5 if that zero is sharp. The strongest peak of energy loss can lie far higher. Over 8 eV ε₁ often grazes zero, so the plasmon can be many eV wide, and another zero could have counted. Its energy hasn't been tested against measurement."], "values": {"unscreened_plasma_energy_of_free_electrons_eV": 5.85, "least_unscreened_plasma_energy_over_polarisations_eV": 4.94, "polarisation_of_plasmon_and_onset": "along c", "lowest_plasmon_eV": 11.07, "interband_onset_eV": null, "reflectance_percent": {"450 nm": 75, "550 nm": 74, "633 nm": 71, "650 nm": 70}, "permittivity_at_633_nm": {"ε1": -16, "ε2": 36}, "interband_ε2": {"0.5 eV": 46, "0.75 eV": 49, "1 eV": 48, "1.25 eV": 42, "1.5 eV": 43, "2 eV": 35, "3 eV": 11, "5 eV": 2.4}, "plasmonic_quality_−ε1/ε2_at_633_nm": 0.45, "colour_CIELAB": {"L*": 89, "a*": -2, "b*": -1, "C*": 2}, "sunlight_absorbed_by_an_opaque_piece_percent": 28, "daylight_through_a_10_nm_film_percent": 12, "width_of_hyperbolic_range_eV": 0.0, "absorption_of_a_small_sphere_in_water_um2_per_um3": {"400 to 700 nm": 9.1, "700 to 1350 nm": 3.1}, "mean_interband_ε2_from_800_to_2500_nm": 46}, "structure": {"cell": {"a": 4.18, "b": 9.925, "c": 8.448}, "sites": [["Mg", "4c", 0, 0.068, 0.25], ["Au", "4c", 0, 0.7805, 0.25], ["In", "8f", 0, 0.3614, 0.0459]], "relaxed_in": "r²SCAN", "starting_structure": "a guess, made by putting other elements into another crystal's structure, and relaxing or resizing it with learned potentials"}, "ground_state": {"method": "r²SCAN", "program": "dft", "energy_above_hull_meV_per_atom": 53, "magnetic_order": "none"}, "notes_on_the_results": {"notes": ["The free electrons' plasma energy is 5.85 eV (6.0 along a, 4.9 along b and 6.5 along c). The plasmon is given for light polarised along c, where the crystal conducts best. With the transitions between bands, the lowest plasmon lies at 11.07 eV, where that polarisation's ε₁ rises through zero and ε₂, with the free electrons' part, is 0.74.", "For light polarised along c, the ε₂ of the transitions between bands is already over 1 at 0.3 eV, the lowest energy that is looked at, so no onset is given. A clear window, in which it stays under 1 just above the plasmon, is looked for only where the plasmon lies under 5 eV.", "At 633 nm, depending on the polarisation, it reflects 67% along a, 76% along b and 69% along c, a contrast of 9 points.", "The absorption of a small sphere of it in water has no strong, clear peak between 0.5 and 5 eV, but rises to 182 μm² per μm³ by 5 eV. The sphere's plasmon needs ε₁ near −3.5 and a small ε₂.", "From 0.93 eV to 1.56 eV, ε₁ is negative for one polarisation and positive for another. But to count as hyperbolic it has to be larger in size than ε₂ in both, and no such range is 0.05 eV wide. Within that stretch it comes nearest at 1.24 eV, where ε is −18 + 42i along a, 20 + 44i along b and −20 + 43i along c."]}, "run_times": {"this_property": ["r²SCAN single point with independent-particle optics (8 atoms, 384 k-points, 192-point k-mesh for the optics, 106 bands, k·p interpolation between the k-points): 1.7 min on 4 vCPUs (AMD EPYC)."]}}